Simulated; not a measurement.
{"formula": "Hf6P2S", "space_group": "C2/m", "property": "plasma frequency and Fermi velocity", "method": {"name": "r²SCAN", "program": "The DFT code and BoltzTraP2 26.3.1", "known_error": "In our tests on 28 metals, its plasma frequencies missed the measured ones by 13% in the median and were mostly too high, most of all in the magnets Fe and FeSn, at 1.7 and 2.6 times the measured."}, "notes": ["BoltzTraP2 interpolated the bands from 896 irreducible k-points. The sums over the Fermi surface are at 300 K, without spin–orbit coupling. The plasma frequency is Drude's, unscreened. All electrons are taken to have one mean free path λ, which isn't calculated. Correlations that make electrons heavier are left out."], "structure": {"cell": {"a": 11.465, "b": 3.488, "c": 8.332, "beta": 91.24}, "sites": [["Hf", "4i", 0.0626, 0, 0.7176], ["Hf", "4i", 0.349, 0, 0.9397], ["Hf", "4i", 0.3539, 0, 0.5649], ["P", "4i", 0.2632, 0, 0.2534], ["S", "2a", 0, 0, 0]], "relaxed_in": "r²SCAN", "starting_structure": "a calculated one from the Alexandria database"}, "values": {"plasma_frequency_eV": 3.06, "rms_fermi_velocity_1e5_m_per_s": 3.38, "resistivity_times_mean_free_path_1e-16_ohm_m2": 19.1, "lowest_plasma_frequency_eV": 2.76, "highest_plasma_frequency_eV": 3.33, "resistivity_times_mean_free_path_along_best_axis_1e-16_ohm_m2": 16.3, "resistivity_times_mean_free_path_along_worst_axis_1e-16_ohm_m2": 23.6}, "ground_state": {"method": "r²SCAN", "program": "dft", "energy_above_hull_meV_per_atom": 72, "magnetic_order": "none"}, "notes_on_the_results": {"notes": ["The plasma frequency is 3.33 eV along b, 3.05 at 12° from the normal to the bc plane and 2.76 at 12° from c, with a root mean square of 3.06. On their own k-mesh, these sums have 0.58 states per eV and atom at the Fermi level.", "The resistivity times λ is 16.3 × 10⁻¹⁶ Ω m² along b, 18.8 normal to the bc plane and 23.6 along c, with a harmonic mean of 19.1."]}, "run_times": {"this_property": ["r²SCAN single point with band energies, 5 runs (9 atoms, 288 k-points): from 9 s (bands at 124 k-points) to 27 s (bands at 320 k-points) on 16 vCPUs, summing to 1.7 min.", "BoltzTraP2, band interpolation and Boltzmann transport, 3 runs (9 atoms, 5 bands): from 3 s (124 irreducible k-points) to 4 s (896 irreducible k-points) on 4 vCPUs (AMD EPYC), summing to 10 s.", "Together these used 28 vCPU-minutes."]}}